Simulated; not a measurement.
{"formula": "Sc2CuAl", "space_group": "Fm-3m", "property": "relaxed structure and formation energy", "method": {"name": "r²SCAN", "program": "dft", "known_error": "On alloys and other crystals with few anions or none in our tests, it missed measured formation enthalpies by 0.05 eV per atom and volumes by 1.5% on average. Its competing phases and elements may have used any of our builds. Put on one zero, their energies agreed within 0.13 meV per atom in nine of ten, but about one magnetic run in fifty ended in another state."}, "notes": ["A learned potential took the relaxation's first steps, and DFT finished it. No distortion of lower symmetry was looked for, except any that an order of spins or orbitals brings, so the crystal may be unstable against one.", "The hull is built from a list of measured and predicted phases of these elements, in the same method. Most of those were relaxed by a learned potential and then loosely by DFT, which in a few left the potential's cell as it was.", "In our tests the cohesive energies of 22 transition metals missed by 0.4 eV per atom on average, and a compound carries its elements' errors in proportion.", "The states at the Fermi level are averaged over about 0.1 eV.", "The formation energy is relative to hcp Sc (ferromagnetic in r²SCAN, unlike the real metal; the moments lower that metal by about 40 meV per Sc atom), fcc Cu and fcc Al.", "The relaxed crystal is itself among the listed phases, one from the Materials Project."], "structure": {"cell": {"a": 6.66}, "sites": [["Sc", "8c", 0.25, 0.25, 0.25], ["Cu", "4a", 0, 0, 0], ["Al", "4b", 0.5, 0.5, 0.5]], "relaxed_in": "r²SCAN", "before_relaxation": {"source": "a calculated one from the Materials Project", "space_group": "Fm-3m", "cell": {"a": 6.681}, "sites": [["Sc", "8c", 0.25, 0.25, 0.25], ["Cu", "4a", 0, 0, 0], ["Al", "4b", 0.5, 0.5, 0.5]]}}, "values": {"formation_energy_eV_per_atom": -0.35, "energy_above_hull_meV_per_atom": 43, "cohesive_energy_eV_per_atom": 4.24, "band_gap_eV": 0.0, "states_at_fermi_level_per_eV_per_atom": 0.62, "unenhanced_sommerfeld_coefficient_mJ_per_K2_per_mol_of_atoms": 1.46, "density_g_per_cm3": 4.06, "volume_Å3_per_atom": 18.46, "magnetic_order": "none", "dimensions_of_bonding": 3, "is_polar": false, "nearest_neighbours_Å": {"Sc–Al": 2.88, "Sc–Cu": 2.88}, "neighbours": {"Sc": "4 Cu at 2.88 Å, 4 Al at 2.88 Å and 6 Sc at 3.33 Å", "Cu": "8 Sc at 2.88 Å and 6 Al at 3.33 Å", "Al": "8 Sc at 2.88 Å and 6 Cu at 3.33 Å"}, "lowest_mixture_of_other_formulas": [{"formula": "Sc2Al", "space_group": "P6_3/mmc", "share_of_atoms": 0.375, "formation_energy_eV_per_atom": -0.376, "structure_is_from": "the Materials Project"}, {"formula": "ScCuAl", "space_group": "P-62m", "share_of_atoms": 0.375, "formation_energy_eV_per_atom": -0.493, "structure_is_by_analogy": true}, {"formula": "ScCu", "space_group": "Pm-3m", "share_of_atoms": 0.25, "formation_energy_eV_per_atom": -0.27, "structure_is_from": "the Materials Project"}], "energy_above_that_mixture_meV_per_atom": 43}, "notes_on_the_results": {"notes": ["Another structure of this formula, one from Alexandria in space group P4/mmm, lies 30 meV per atom below the crystal. That structure has a formation energy of −0.380 eV per atom and 18.2 Å³ per atom, and is listed with 4 atoms in its primitive cell. On its own mesh of k-points, that structure's gap is zero in r²SCAN.", "No lower state came from starting with parallel or opposed spins."]}, "run_times": {"relaxation_and_ground_state": ["The learned potential PET-MAD, first guess at the structure, which DFT may not use (4 atoms): 12 s on 4 vCPUs (AMD EPYC).", "r²SCAN single point, 11 runs: from 5 s (4 atoms, 432 k-points, spin-polarised, light settings) to 27 s (8 atoms, 256 k-points, spin-polarised, light settings) on 4 vCPUs (Intel Xeon), summing to 2.0 min.", "r²SCAN relaxation, 2 runs (4 atoms): 12 s (8×8×8 k-mesh, 5 steps) and 12 s (14×14×14 k-mesh, 4 steps) on 4 vCPUs (Intel Xeon).", "r²SCAN single point with band energies (4 atoms, 9×9×9 k-mesh, bands at 108 k-points): 14 s on 4 vCPUs (Intel Xeon).", "Together these used 11 vCPU-minutes."]}}